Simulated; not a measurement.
{"material": "amorphous Ti₈₀Nb₁₄Pb₆ oxide", "nominal_atomic_percent": {"Nb": 4.65, "O": 66.78, "Pb": 1.99, "Ti": 26.58}, "how_its_cells_were_made": "The learned potential PET-MAD-S 1.6 cooled 6 melts of about 100 atoms (starting temperature 2800 to 3100 K) at 61 to 69 K/ps, with its pressure corrected to DFT's, to 45% of their starting temperature, and then to 300 K in a few ps. VASP, in r²SCAN+rVV10 without spin, then relaxed each glass's atoms and volume at 0 K. Springs kept the hot anions from pairing. So fast a quench leaves more disorder than a real glass has, and the composition may really crystallise or unmix.", "cell": "Number 5 of 6. One cell's values scatter about the glass's.", "atoms_in_the_cell": {"Nb": 6, "O": 69, "Pb": 2, "Ti": 26}, "structure": {"method": "A learned potential's quench, last relaxed in r²SCAN+rVV10 by our DFT code.", "cubic_cell_side_angstrom": 10.896, "positions_angstrom": {"Nb": [[5.53, 10.21, 9.28], [10.29, 3.02, 6.88], [9.38, 0.51, 3.5], [4.53, 2.99, 3.54], [8.4, 8.47, 8.84], [4.66, 10.37, 4.66]], "O": [[10.87, 10.31, 3.77], [7.47, 10.2, 10.36], [10.04, 7.91, 5.2], [4.42, 2.61, 5.51], [5.88, 10.48, 1.64], [6.51, 8.86, 8.35], [1.97, 7.92, 5.9], [4.14, 8.79, 5.75], [6.82, 0.59, 8.18], [2.37, 7.55, 10.75], [5.29, 5.91, 1.7], [1.42, 7.18, 3.52], [1.16, 9.18, 1.35], [8.39, 0.57, 1.87], [0.79, 3.15, 5.45], [2.86, 3.82, 3.65], [1.86, 1.35, 3.48], [8.99, 10.37, 7.9], [1.28, 4.84, 10.24], [3.81, 7.92, 2.24], [2.84, 9.69, 3.74], [10.38, 6.22, 0.39], [4.59, 0.96, 3.4], [5.6, 9.02, 3.77], [0.43, 5.92, 5.83], [0.16, 1.17, 7.31], [2.95, 0.08, 1.25], [3.37, 8.27, 8.24], [0.15, 0.52, 1.44], [8.95, 2.28, 8.14], [4.31, 6.57, 4.31], [7.69, 9.05, 5.98], [5.87, 0.29, 5.83], [7.9, 5.38, 1.01], [4.59, 6.58, 10.26], [2.31, 5.47, 1.63], [5.18, 1.05, 10.4], [1.17, 3.04, 1.56], [1.37, 10.19, 9.87], [0.91, 6.85, 8.45], [9.99, 0.63, 10.09], [9.9, 3.47, 0.33], [7.05, 6.77, 4.34], [10.16, 2.19, 3.46], [8.98, 3.89, 5.95], [7.76, 7.29, 10.16], [9.32, 8.9, 1.1], [0.15, 4.8, 3.1], [10.08, 8.98, 9.63], [5.99, 4.01, 3.9], [9.34, 7.37, 7.7], [5.32, 2.67, 8.13], [8.23, 9.56, 3.38], [7.0, 7.81, 1.62], [0.31, 4.17, 8.04], [0.85, 9.42, 7.31], [3.17, 0.2, 5.94], [3.75, 3.44, 10.25], [9.33, 6.93, 3.02], [2.69, 2.6, 7.58], [6.36, 4.63, 10.09], [3.07, 5.19, 8.29], [9.0, 5.01, 9.2], [1.32, 2.15, 9.89], [4.87, 2.65, 1.65], [7.44, 2.39, 10.36], [4.42, 9.38, 10.52], [4.17, 10.79, 8.11], [8.57, 0.76, 5.24]], "Pb": [[2.6, 4.67, 5.99], [6.87, 4.79, 5.8]], "Ti": [[0.69, 4.82, 1.26], [0.15, 2.01, 0.29], [3.57, 6.61, 1.08], [7.53, 9.86, 1.42], [10.86, 6.4, 4.09], [1.0, 2.94, 3.6], [8.24, 1.08, 9.28], [8.27, 4.12, 10.57], [5.46, 2.9, 9.85], [10.66, 9.88, 0.32], [7.61, 10.76, 6.5], [2.83, 9.44, 6.89], [0.24, 7.58, 6.74], [8.31, 8.17, 4.49], [2.98, 7.86, 4.24], [2.91, 6.81, 9.09], [2.35, 3.55, 9.17], [10.87, 10.67, 8.36], [4.64, 0.84, 1.32], [5.64, 7.21, 3.17], [4.09, 1.64, 6.99], [6.28, 6.25, 0.12], [2.58, 9.46, 0.09], [1.54, 10.63, 2.77], [10.75, 5.6, 9.34], [8.88, 7.03, 1.28]]}}, "density": {"method": "The volume that VASP's r²SCAN+rVV10 gave after the learned potential's quench.", "known_error": "It was 4% from the measured density (root mean square) in 45 oxide glasses and dense films.", "g_per_cm3": 4.26}, "thermal_conductivity": {"method": "Calculated by the harmonic theory of Allen and Feldman, in r²SCAN+rVV10 without spin, by our plane-wave PAW DFT code. That relaxed the cell's atoms again at its volume, to 0.003 eV/Å, and found its force constants by perturbation theory, at 500 eV and Γ. They were interpolated to 4×4×4 wavevectors, with the long-ranged forces of the Born charges. A mode's diffusivity sums its couplings to the others by the heat flux, and we gave that sum's delta function a Gaussian's standard deviation of 1.1 meV, which is four spacings of the lower half of the modes. The modes have Bose–Einstein statistics, and the structure is frozen at every temperature. Anharmonicity, the long free paths of sound waves, any electrons' heat and a film's interfaces are left out.", "known_error": "It usually reads low, and it failed its check on films. For about 55 bulk oxide glasses at room temperature, it gave a median 0.8 of the measured value, and 0.65 to 1.1 for eight in ten. About a quarter of those were measured as diffusivities, which we multiplied by our own heat capacities. For 19 oxide and nitride films the median was 0.8 too, but that range was 0.5 to 1.6, and it predicted the changes between one laboratory's films no better than assuming none. In–Zn and In–Ga–Zn oxides read 0.45 to 0.75, and no oxide of Hf or Zr could be checked. Other temperatures are nearly unchecked, and the cold values can be much lower still, as Si₃N₄'s was at 100 K.", "at_300_k_w_per_m_k": 0.944, "along_x_y_and_z_at_300_k_w_per_m_k": [1.03, 0.819, 0.985], "by_temperature_w_per_m_k": {"100 K": 0.425, "150 K": 0.622, "200 K": 0.765, "250 K": 0.869, "300 K": 0.944, "400 K": 1.04, "500 K": 1.1, "600 K": 1.13}}, "dielectric_response": {"method": "Perturbation theory in r²SCAN+rVV10 by our DFT code, on a shifted 2×2×2 mesh, with the ions' part from the harmonic modes at Γ. One soft mode can dominate that part in a cell.", "known_error": "These weren't themselves checked against measurements. In 356 oxide cells both constants were a median 2% above those of a method in VASP, whose static constant erred by about 25% against measured oxides. That one was 1.6 to 1.8 times too high for five of nine films with much La or Zr, and only 0.4 to 0.6 of the four highest measured constants, those of Nb₂O₅, SrTa₂O₆, LaLuO₃ and a bismuth borate.", "electronic_dielectric_constant": 5.18, "static_dielectric_constant": 28.6, "mean_born_charges_e": {"Nb": 6.24, "O": -2.63, "Pb": 3.34, "Ti": 5.29}}, "run_times": ["r²SCAN+rVV10 relaxation, perturbation theory with a field and Allen–Feldman sums in our DFT code (103 atoms): 579 s on 16 vCPUs (AMD EPYC)."]}